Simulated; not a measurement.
{"formula": "RbWAsO6", "space_group": "P312", "property": "band gap", "method": {"name": "HSE06, without phonons or spin–orbit coupling, but for the values that name the coupling", "program": "dft", "known_error": "In our tests on 25 oxides of early transition metals to which it gave 2 to 4 eV, HSE06 missed the measured gap, mostly an edge of absorption, by 0.4 eV on average, and was usually too wide."}, "notes": ["The change that spin–orbit coupling makes to the gap is from HSE06 made self-consistent with it."], "structure": {"cell": {"a": 5.064, "c": 6.316}, "sites": [["Rb", "1a", 0, 0, 0], ["W", "1d", "1/3", "2/3", 0.5], ["As", "1f", "2/3", "1/3", 0.5], ["O", "6l", 0.3986, 0.0117, 0.3329]], "relaxed_in": "r²SCAN", "starting_structure": "a calculated one from the Alexandria database"}, "values": {"band_gap_eV": 3.39, "gap_type": "direct", "valence_top_at": "Γ", "conduction_bottom_at": "Γ", "least_direct_gap_eV": 3.39, "band_gap_with_spin_orbit_eV": 3.36, "gap_type_with_spin_orbit": "indirect, but nearly direct", "least_direct_gap_with_spin_orbit_eV": 3.37}, "ground_state": {"method": "r²SCAN", "program": "dft", "energy_above_hull_meV_per_atom": 85, "band_gap_eV": 2.36, "band_gap_with_spin_orbit_eV": 2.31, "magnetic_order": "none"}, "run_times": {"this_property": ["HSE06 single point with band energies, 2 runs (9 atoms): 5 s (24 k-points, bands at 1 k-point) and 10 s (81 k-points, bands at 4 k-points) on 16 vCPUs.", "HSE06+SOC single point with band energies (9 atoms, 24 k-points, bands at 1 k-point): 29 s on 16 vCPUs (Intel Xeon).", "Together these used 12 vCPU-minutes."]}}